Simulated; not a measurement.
{"formula": "PdIrSbO6", "space_group": "P-31c", "property": "electric field gradients and quadrupole couplings", "method": {"name": "r²SCAN", "program": "dft", "known_error": "These runs use the DFT code's usual PAW data, as the ground state did."}, "notes": ["The gradients are for atoms at rest. Vzz is the tensor's principal value of largest size. A coupling is the size of eQVzz/h, for the isotope's tabulated quadrupole moment Q (Stone, IAEA, INDC(NDS)-0833, 2021).", "Spin–orbit coupling is left out, which can move the gradients at and beside Ir and Sb. In our tests it moved some heavy elements' by next to nothing, and Bi's in Bi₂Se₃ by over half.", "The gradients are those of the magnetic state, whose order, uneven filling of the orbitals or slight distortion can give a site a gradient or an asymmetry that the structure's symmetry forbids. Where it makes a site's atoms differ, the largest is given. An NQR line leaves out the hyperfine field of that order, which would split it.", "The gradient at Ir depends on how its open d shell is filled, which spin–orbit coupling, left out here, can change. In our tests on four salts of Fe with nearly degenerate d orbitals, the splittings were mostly 1.6 to 3 times too large.", "The remaining notes are on the crystal's structure and ground state.", "Without a U, r²SCAN can turn an insulating oxide or halide with moments into a metal.", "The magnetic orders were compared without spin–orbit coupling, which is strong on Ir, and can change which is lowest.", "r²SCAN can give a metal moments that are too large, or that the real one lacks, and can choose the wrong order."], "caution": "Some of these results are doubtful; see the notes after them.", "structure": {"cell": {"a": 5.204, "c": 8.881}, "sites": [["Pd", "2b", 0, 0, 0], ["Ir", "2c", "1/3", "2/3", 0.25], ["Sb", "2d", "2/3", "1/3", 0.25], ["O", "12i", 0.0051, 0.3593, 0.1306]], "relaxed_in": "r²SCAN", "starting_structure": "a calculated one from the Alexandria database"}, "values": {"sites": {"Pd": {"Vzz_1e21_V_per_m2": null}, "Ir": {"Vzz_1e21_V_per_m2": 3.31, "asymmetry": 0.0, "Vzz_axis": "along c", "isotope": "191Ir", "quadrupole_coupling_size_MHz": 65.2, "highest_NQR_line_MHz": 32.6}, "Sb": {"Vzz_1e21_V_per_m2": 6.42, "asymmetry": 0.0, "isotope": "121Sb", "quadrupole_coupling_size_MHz": 84.3, "highest_NQR_line_MHz": 25.3}, "O": {"Vzz_1e21_V_per_m2": -11.3, "asymmetry": 0.08, "isotope": "17O", "quadrupole_coupling_size_MHz": 6.98, "highest_NQR_line_MHz": 2.09}}}, "ground_state": {"method": "r²SCAN", "program": "dft", "energy_above_hull_meV_per_atom": 98, "magnetic_order": "ferrimagnetic"}, "notes_on_the_results": {"notes": ["In 10²¹ V/m², Vzz comes out as −0.65 (asymmetry 0.00) at Pd. That isn't given as a value, since it's what is left of large parts that cancel, on which our codes have disagreed.", "At Ir, a coarser mesh of k-points changes the gradient by 7%.", "By Löwdin's projections in the DFT code, Ir's d orbitals hold 6.86 electrons, and dxy + dx²−y² − (dxz + dyz)/2 − dz² is −0.05, with z along the axis of Vzz. These counts move charge from anions to cations, so they compare only between sites with like neighbours, and to about 0.03 electron. A positive imbalance makes Vzz more positive, but uneven p orbitals, which aren't counted, often outweigh it.", "The gradient at Ir is less sure than the known error says.", "At Sb and O, a coarser mesh of k-points may change the gradient by up to a quarter, or by 0.04 × 10²¹ V/m² where it is small."]}, "run_times": {"this_property": ["r²SCAN single point with electric field gradients (18 atoms, 1,008 k-points, spin-polarised): 46 s on 16 vCPUs (Intel Xeon).", "r²SCAN single point with electric field gradients on a coarser k-mesh as a check (18 atoms, 600 k-points, spin-polarised): 3.1 min on 4 vCPUs (Intel Xeon).", "r²SCAN single point (18 atoms, 600 k-points, spin-polarised): 23 s on 16 vCPUs (AMD EPYC).", "Together these used 31 vCPU-minutes."]}}